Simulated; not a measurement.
{"formula": "K3AmF8", "space_group": "I4/mmm", "property": "magnetic ground state among collinear orders", "method": {"name": "r²SCAN", "program": "dft", "known_error": "On compounds of Ce, Yb and the actinides in our tests, it told rightly whether a magnet has a net moment or is an antiferromagnet in 29 of 41, and gave moments to 30 of 43 that have no magnetic order."}, "notes": ["The moments are spins alone, and a site's is that within a sphere whose radius is about 0.4 of its atom's shortest bond.", "The values with spin–orbit coupling rest on a further run, with no atom moved and the spins started along c. All the others leave it out.", "Nearly all the compounds of Am from which the hull is built are copies of like elements' compounds, so a missing competing phase is likelier than usual.", "A partly filled 5f shell has several states in r²SCAN, and a calculation can end in one that is up to 0.1 eV per atom above the lowest, with another gap and another ranking of the magnetic orders. In our tests against measurement, r²SCAN bound trivalent americium too weakly, by about 0.8 eV for each Am atom, and tetravalent by 0.4. So it can make americium divalent where it really isn't.", "The moments on americium are the spins alone, without the orbital moment, which opposes the spin and is usually as large or larger. The real moments on americium, and their order, may be quite different, or they may vanish.", "r²SCAN puts the filled 5f levels of americium too high and the empty ones too low, so the real gap may be much wider than r²SCAN's, as it was by 1.5 to 2 eV in our tests of three dioxides."], "caution": "Some of these results are doubtful; see the notes after them.", "structure": {"cell": {"a": 5.861, "c": 11.793}, "sites": [["K", "2a", 0, 0, 0], ["K", "4d", 0, 0.5, 0.25], ["Am", "2b", 0, 0, 0.5], ["F", "16m", 0.213, 0.213, 0.3912]], "relaxed_in": "r²SCAN", "starting_structure": "a guess, made by putting other elements into another crystal's structure, with its cell estimated from like compounds, by learned potentials and a fit to DFT's volumes"}, "values": {"magnetic_order": "ferromagnetic", "kind_of_order_is_decided_in_this_method": false, "net_moment_μB_per_formula_unit": 4.0, "magnetisation_T": 0.23, "site_moments_μB": {"Am": 3.8}, "with_spin_orbit": {"sizes_of_spin_moments_μB": {"Am": 3.58}, "net_spin_moment_μB_per_formula_unit": 3.83}, "without_it_on_the_same_k_points": {"sizes_of_spin_moments_μB": {"Am": 3.8}, "net_spin_moment_μB_per_formula_unit": 4.0}, "list_of_orders": [{"order": "spins opposed in all of the Am–Am pairs at 5.86 Å and half at 7.21 Å", "energy_meV_per_magnetic_atom": -0.1}, {"order": "spins opposed in none of the Am–Am pairs at 5.86 Å and all at 7.21 Å", "energy_meV_per_magnetic_atom": -0.1}, {"order": "parallel spins", "energy_meV_per_magnetic_atom": 0}, {"order": "spins opposed in half of the Am–Am pairs at 5.86 Å and half at 7.21 Å", "energy_meV_per_magnetic_atom": 0.0}]}, "ground_state": {"method": "r²SCAN", "program": "dft", "energy_above_hull_meV_per_atom": 0}, "notes_on_the_results": {"notes": ["By their coarse meshes of k-points, the list's energies can be several meV off.", "The lowest orders that were compared lie within 1 meV per magnetic atom of each other, so in this method the crystal would order only below about 10 K, if at all, unless other pairs of spins couple more strongly.", "The magnetic order is undecided, since the lowest states are too close to rank with confidence. One of them has opposed spins and no net moment, and the values are for another.", "No state is clearly lower than this one, of those found from four collinear starts. The list's distances and energies, per Am, are from rougher runs with fewer k-points, on the structure relaxed from parallel spins. With the full k-points, and relaxed only where that promised a gain, the best other state lies 0.1 meV per Am lower. That is so slight that parallel spins are shown by convention. The gap depends on the order: in r²SCAN and on the same k-points, another state, with opposed spins and no net moment, has a gap that is 0.05 eV wider."]}}